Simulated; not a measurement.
{"formula": "YZn5Ga2", "space_group": "Immm", "property": "orbital make-up of the electronic states", "method": {"name": "r²SCAN, with Löwdin's projections of the states", "program": "our DFT code", "known_error": "In our tests on 61 crystals, our DFT code and VASP agreed within 0.05 eV on a centre and 1 point on a share nine times in ten, but another choice of orbitals often changes a share by 10 to 60% of itself, and typically moves a centre by 0.1 eV, or by 0.3 for an early metal's d and 0.7 for a metal's p."}, "notes": ["Our DFT code projects the states on free atoms' orbitals, made orthogonal by Löwdin's method, and our own script averages over energy, so counts and shares are approximate.", "A shell's centre is the mean energy of the middle 80% of its filled states, over all its element's atoms, and its marks are the means around their 10% and 90% points. Its count includes its share of the bonds, so a formally empty shell has one too.", "In our tests against measurement (in arXiv:1505.05245 and arXiv:2007.11150), r²SCAN put the d states of Zn and Cd 1.6 to 3.2 eV too high.", "Energies are from the Fermi level, and states are counted down to −17 eV. A shell may have gaps between its marks, so its centre is a mean and needn't be a level. Weight in a distant band can pull a mark far out, and the centre too.", "Densities of states are of both spins, and are converged to about 5%, except beside narrow peaks and in dips. Those at the Fermi level are averaged over about 0.1 eV, so beside a steep edge they take in its tail.", "The rest of the states lies in shells that aren't named, such as most elements' outer s, or in no orbital, as between the atoms. Most metals' empty p shells aren't projected on, so their neighbours' counts and shares take in part of that weight.", "The d shell of Y is wide enough to take in part of the neighbours' states, so its weight in the filled states and at the Fermi level can be too high."], "structure": {"cell": {"a": 3.958, "b": 7.093, "c": 9.625}, "sites": [["Y", "2a", 0, 0, 0], ["Zn", "2d", 0.5, 0, 0.5], ["Zn", "8l", 0, 0.1828, 0.3639], ["Ga", "4j", 0.5, 0, 0.2417]], "relaxed_in": "r²SCAN", "starting_structure": "a calculated one from the Alexandria database"}, "values": {"filled_shells": {"Y 4d": {"electrons_per_atom": 2.4, "centre_eV": -2.5, "lower_mark_eV": -7.0, "upper_mark_eV": -0.4}, "Zn 3d": {"electrons_per_atom": 10.0, "centre_eV": -7.9, "lower_mark_eV": -8.5, "upper_mark_eV": -7.4}, "Ga 4s": {"electrons_per_atom": 1.5, "centre_eV": -7.22, "lower_mark_eV": -10.1, "upper_mark_eV": -2.8}, "Ga 4p": {"electrons_per_atom": 3.4, "centre_eV": -3.38, "lower_mark_eV": -7.7, "upper_mark_eV": -0.9}}, "states_at_the_fermi_level_per_eV_per_atom": 0.27, "mean_states_per_eV_per_atom_in_ranges_from_the_fermi_level": {"−1.5 to 0 eV": 0.3, "−0.3 to 0 eV": 0.28, "0 to 0.3 eV": 0.22, "0 to 1.5 eV": 0.27}, "shares_at_the_fermi_level_percent": {"Y 4d": 31, "Ga 4p": 28, "Ga 4s": 2, "Zn 3d": 2, "the rest": 37}, "states_at_the_fermi_level_per_eV_per_atom_of_its_element": {"Y 4d": 0.66, "Zn 3d": 0.009, "Ga 4s": 0.025, "Ga 4p": 0.3}}, "ground_state": {"method": "r²SCAN", "program": "our DFT code", "energy_above_hull_meV_per_atom": 63, "magnetic_order": "none"}, "notes_on_the_results": {"notes": ["Within 1.5 eV of the Fermi level the density of states, per eV and atom and averaged over about 0.1 eV, is highest (0.43) at the upper end of that range. Within 1.5 eV of the Fermi level it is lowest (0.18) at +0.75 eV."]}, "run_times": {"this_property": ["Our DFT code, r²SCAN single point with density of states (8 atoms, 10×10×10 k-mesh, 19×19×19 k-mesh for the density of states): 42 s on 16 vCPUs (AMD EPYC)."]}}